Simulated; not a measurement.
{"formula": "Al7BN8", "space_group": "Cm", "property": "a dopant's or impurity's charge states, levels and formation energy", "of": {"defect": "Ba on Al's site", "site": ["Al", "4b", 0.3422, 0.2447, 0.1726]}, "series": ["Guests on Al's site in Al7BN8 (Cm)", "Ba on Al's site in different crystals"], "results": {"r²SCAN": {"method": {"name": "r²SCAN supercell at one k-point, searched from several starting structures in PBEsol, corrected for its size, and set against HSE06's band edges, with the energies of the states that are stable or nearly so from a larger supercell of 240 atoms", "program": "VASP 6.6.1 for the supercells and the alignment of the band edges, and our DFT code for the host's permittivities, gap in HSE06 and competing phases, with our own scripts for the search, the relaxations and the size correction", "known_error": "As it's run here, 23 levels of single acceptors were 0.20 eV from measured ones on average, or 48% of their mean depth, and mostly too deep. It gave no value for 1 more, which may be the harder ones. The tests of the method as it's run here weren't blind: the calculation, and our rules for which values count, were refined after results on those cases had been seen, though nothing was fitted to them. With earlier builds and no larger supercell, a blind test missed our pass mark on 15 acceptors, whose depths were 0.20 eV from measured ones on average (75% of the mean depth), and mostly too large. Localised holes have come out as much as 0.8 eV too deep, which for Zn in Ga₂O₃ was 108% of the measured depth. Formation energies were checked only for 8 interstitial 3d metals in Si, and were 0.43 eV (16%) from measured ones on average, and mostly too low.", "formation_energies": "They are VASP's, all lowered by 0.06 eV, which is our DFT code's difference from it on single points at a charge of −1, each with its own elements. That is because VASP's PAW files here are lighter."}, "values": {"host_band_gap_in_HSE06_eV": 5.08, "stable_charges": [3, 2, 0, -1], "transition_levels": [{"charges": "+3/+2", "above_valence_band_eV": 0.78, "below_conduction_band_eV": 4.31}, {"charges": "+2/0", "above_valence_band_eV": null, "below_conduction_band_eV": null}, {"charges": "0/-1", "rests_on": "the carrier's orbital in the distorted cell without it, which avoids self-interaction", "above_valence_band_eV": 1.81, "below_conduction_band_eV": 3.28, "kind": "hole localised at the defect"}], "formation_energy_with_fermi_level_at_valence_band_top_eV": {"+3": 2.04, "+2": 2.82, "+1": 4.89, "0": 5.36, "-1": 7.16}, "formation_energy_with_fermi_level_in_mid_gap_eV": 4.62, "growth_for_these_energies": {"favours_the_defect": "most", "chemical_potentials_from_elements_at_0_K_eV": {"Ba": -1.12, "Al": -2.23}, "in_equilibrium_with": ["the phases into which the crystal would decompose, in its place", "N₂ gas at 1000 K and 1 bar", "solid Ba₃B₂N₄ from the Materials Project", "solid BN from the Materials Project", "solid AlN from the Materials Project"]}, "unpaired_electrons": {"+3": 2, "+2": 1, "0": 1, "-1": 0}, "capture_of_a_carrier": {"charge_before": 0, "captures": "electron", "zero_phonon_line_eV": 3.28, "relaxation_energy_eV": 0.72, "mean_phonon_energy_meV": 77, "huang_rhys_factor": 9.3, "classical_barrier_to_nonradiative_capture_eV": 2.3, "emission_peak_if_radiative_eV": 2.56, "emission_width_at_300_K_eV": 0.58}}, "bader_charges": {"method": "Bader's partition of r²SCAN's density in our DFT code, on VASP's structures and spins, in units of e. They are usually much smaller than formal charges.", "by_the_cell's_charge": {"+3": {"guest": 1.35, "atom_that_it_replaces": 2.5, "nearest_neighbours": [{"element": "N", "count": 5, "mean_charge": -2.11, "in_the_perfect_crystal": -2.46}]}, "+2": {"guest": 1.33, "atom_that_it_replaces": 2.5, "nearest_neighbours": [{"element": "N", "count": 5, "mean_charge": -2.12, "in_the_perfect_crystal": -2.46}]}, "−1": {"atom_that_it_replaces": 2.5, "nearest_neighbours": [{"element": "N", "count": 4, "mean_charge": -2.38, "in_the_perfect_crystal": -2.45}]}}}, "second_code": {"method": "Our DFT code repeated the stable states in r²SCAN as single points on VASP's structures and spins, with its own PAW files and its own energies of the elements. It then searched each for a lower electronic state, with the spin free and the atoms held. The structures, the band edges, any change in a larger supercell and any hydrogen-like estimate are taken from the first calculation, so those aren't checked. For a localised carrier only the closed shell at its structure was repeated, since its energy is taken from that.", "levels_above_valence_band": {"(+3/+2)": {"VASP_eV": 0.78, "dft_eV": 0.75, "difference_as_percent_of_the_gap": -0.5}, "(0/−1)": {"VASP_eV": 1.81, "dft_eV": 1.78, "difference_as_percent_of_the_gap": -0.5}}, "formation_energy_from_the_elements_in_mid_gap": {"VASP_eV": 5.79, "dft_eV": 5.72, "difference_as_percent": -1.1}, "search_by_charge": {"+3": "It found no state more than 0.05 eV lower.", "+2": "It found no state more than 0.05 eV lower.", "−1": "It found no state more than 0.05 eV lower."}}}, "HSE06": {"method": {"name": "HSE06 supercell at one k-point, with the atoms relaxed from where r²SCAN left them after a search in PBEsol, and corrected for its size, with r²SCAN's changes of energy in a larger supercell of 240 atoms", "program": "Our DFT code, after the semilocal runs in VASP 6.6.1, with our own scripts for the search, the relaxations and the size correction", "known_error": "As it's run here, 22 levels of single acceptors were 0.12 eV from measured ones on average, or 29% of their mean depth. It gave no value for 2 more, which may be the harder ones. The tests of the method as it's run here weren't blind: the calculation, and our rules for which values count, were refined after results on those cases had been seen, though nothing was fitted to them. It usually binds a localised hole less deeply than the study in r²SCAN does."}, "values": {"host_band_gap_eV": 5.04, "stable_charges": [0], "transition_levels": [{"charges": "+3/+2", "below_conduction_band_eV": 4.44}, {"charges": "+2/0", "above_valence_band_eV": 1.35, "below_conduction_band_eV": 3.69}, {"charges": "0/-1", "above_valence_band_eV": 1.47, "below_conduction_band_eV": 3.57}], "capture_of_a_carrier": {"charge_before": 0, "captures": "electron", "zero_phonon_line_eV": 3.57, "relaxation_energy_eV": 0.77, "mean_phonon_energy_meV": 77, "huang_rhys_factor": 10.0, "classical_barrier_to_nonradiative_capture_eV": 2.54, "emission_peak_if_radiative_eV": 2.8}}}, "DD-RSH-CAM": {"method": {"name": "DD-RSH-CAM supercell at one k-point, with the atoms relaxed from where r²SCAN left them after a search in PBEsol, and corrected for its size, with r²SCAN's changes of energy in a larger supercell of 240 atoms", "program": "Our DFT code, after the semilocal runs in VASP 6.6.1, with our own scripts for the search, the relaxations and the size correction", "known_error": "As it's run here, 20 levels of single acceptors were 0.53 eV from measured ones on average, or 122% of their mean depth, and mostly too deep. We count that as a miss. It gave no value for 4 more, which may be the harder ones. The tests of the method as it's run here weren't blind: the calculation, and our rules for which values count, were refined after results on those cases had been seen, though nothing was fitted to them. Localised holes have come out over 1 eV too deep, which for Li in MgO is over 150% of the measured depth."}, "values": {"host_band_gap_eV": 5.89, "stable_charges": [0], "transition_levels": [{"charges": "+3/+2", "below_conduction_band_eV": 4.59}, {"charges": "+2/0", "above_valence_band_eV": 2.02, "below_conduction_band_eV": 3.88}, {"charges": "0/-1", "above_valence_band_eV": 2.1, "below_conduction_band_eV": 3.79}], "capture_of_a_carrier": {"charge_before": 0, "captures": "electron", "zero_phonon_line_eV": 3.79, "relaxation_energy_eV": 0.78, "mean_phonon_energy_meV": 77, "huang_rhys_factor": 10.0, "classical_barrier_to_nonradiative_capture_eV": 2.93, "emission_peak_if_radiative_eV": 3.02, "emission_width_at_300_K_eV": 0.61}}}}, "formation_energy_from_the_elements_in_mid_gap": {"about": "The guest comes from its element at 0 K, and any atom that it replaces returns to its own, so no compound limits their chemical potentials. The Fermi level is in the middle of HSE06's gap, and each method has its own lowest charge there. The elements have r²SCAN's structures and magnetic orders in each method, but for weak moments and moves worth under 0.05 eV, and any change that r²SCAN found in a larger supercell is added in each. Unless it's noted otherwise, the r²SCAN and rev-vdW-DF2 values are VASP's, shifted by our DFT code's difference from it on single points in r²SCAN. The HSE06 value comes from the same code and supercells as its levels, with no dispersion forces. The rev-vdW-DF2 value comes from single points in VASP on r²SCAN's structures and spins, at each charge within 0.5 eV of the lowest in r²SCAN. HSE06's and rev-vdW-DF2's formation energies haven't been checked against measurements.", "r²SCAN": {"program": "VASP, shifted towards our DFT code", "charge": -1, "energy_eV": 5.72}, "HSE06": {"program": "our DFT code", "energy_eV": 5.6, "by_charge_with_fermi_level_at_valence_band_top_eV": {"+2": 3.95, "0": 6.65, "−1": 8.12}}, "rev-vdW-DF2": {"program": "VASP, shifted towards our DFT code", "charge": -1, "energy_eV": 5.64}}, "explaining_quantities": {"about": "These are for the first supercell, and the charges that came out stable, except those whose energy is only an estimate. Each functional relaxes from the last one's structure, and stops once it's predicted to gain under 8 meV more (16 in r²SCAN, after its first step), so distances may be a few hundredths of an Å off its own minimum, or still the last one's. One k-point can split bonds that should be equal, by as much as 6% for a soft centre in a narrow gap, and so a splitting of that size doesn't show a real distortion. A guest's move off its site may be false too. Orbitals are Kohn–Sham ones at the supercell's one k-point, which misses the band edges, and count from that functional's own valence-band top with no correction for the cell's charge, so they aren't transition levels. The nearest atoms needn't all be bonded.", "host_band_edges_on_r²SCAN's_structure_with_the_mean_potentials_aligned": {"r²SCAN": {"valence_band_top_eV": 0.0, "conduction_band_bottom_eV": 4.35}, "HSE06": {"valence_band_top_eV": -0.65, "conduction_band_bottom_eV": 4.43}}, "host_static_permittivity_in_r²SCAN_principal_values": [8.9, 9.5, 9.6], "r²SCAN": {"moments_and_shares": "within VASP's atomic spheres", "nearest_atoms_of_the_replaced_atom_Å": {"N": [1.85, 1.88, 1.93, 1.93]}, "by_charge": {"+3": {"nearest_atoms_Å": {"N": [2.42, 2.53, 2.58, 2.59, 2.78], "Al": [2.97]}, "guest_off_its_site_Å": 0.85, "largest_move_of_a_host_atom_Å": 1.91, "the_cell's_moment_μB": 2, "moment_on_the_guest_μB": 0.01, "highest_filled_orbital": {"eV": 0.42, "percent_on_the_guest": 5}, "lowest_empty_orbital": {"eV": 1.08, "percent_on_the_guest": 0}}, "+2": {"nearest_atoms_Å": {"N": [2.4, 2.53, 2.56, 2.58, 2.77], "Al": [2.95]}, "guest_off_its_site_Å": 0.82, "largest_move_of_a_host_atom_Å": 1.88, "the_cell's_moment_μB": 1, "moment_on_the_guest_μB": 0.01, "highest_filled_orbital": {"eV": 0.62, "percent_on_the_guest": 1}, "lowest_empty_orbital": {"eV": 2.26, "percent_on_the_guest": 4}}, "0": {"nearest_atoms_Å": {"N": [2.32, 2.45, 2.45, 2.48]}, "guest_off_its_site_Å": 0.27, "percent_of_the_trapped_carrier_on_the_guest": 13}, "-1": {"nearest_atoms_Å": {"N": [2.39, 2.46, 2.47, 2.49]}, "guest_off_its_site_Å": 0.15, "largest_move_of_a_host_atom_Å": 0.67, "the_cell's_moment_μB": 0, "highest_filled_orbital": {"eV": 0.9, "percent_on_the_guest": 10}, "lowest_empty_orbital": {"eV": 4.81, "percent_on_the_guest": 10}}}}, "HSE06": {"moments_and_shares": "Hirshfeld's and Voronoi's, in our DFT code", "nearest_atoms_of_the_replaced_atom_Å": {"N": [1.85, 1.88, 1.93, 1.93]}, "by_charge": {"+3": {"nearest_atoms_Å": {"N": [2.41, 2.54, 2.57, 2.57, 2.78]}, "guest_off_its_site_Å": 0.83, "largest_move_of_a_host_atom_Å": 1.9, "moment_on_the_guest_μB": 0.03, "highest_filled_orbital": {"eV": 0.37, "percent_on_the_guest": 4}, "lowest_empty_orbital": {"eV": 2.02, "percent_on_the_guest": 0}}, "+2": {"nearest_atoms_Å": {"N": [2.41, 2.53, 2.56, 2.58, 2.77], "Al": [2.98]}, "guest_off_its_site_Å": 0.81, "largest_move_of_a_host_atom_Å": 1.88, "moment_on_the_guest_μB": 0.03, "highest_filled_orbital": {"eV": 0.61, "percent_on_the_guest": 0}, "lowest_empty_orbital": {"eV": 3.23, "percent_on_the_guest": 4}}, "0": {"nearest_atoms_Å": {"N": [2.33, 2.45, 2.46, 2.48]}, "guest_off_its_site_Å": 0.26, "largest_move_of_a_host_atom_Å": 0.7, "moment_on_the_guest_μB": 0.1, "highest_filled_orbital": {"eV": 0.29}, "lowest_empty_orbital": {"eV": 2.11, "percent_on_the_guest": 11}}, "-1": {"nearest_atoms_Å": {"N": [2.37, 2.45, 2.47, 2.48]}, "guest_off_its_site_Å": 0.15, "largest_move_of_a_host_atom_Å": 0.66, "the_cell's_moment_μB": 0, "highest_filled_orbital": {"eV": 0.83, "percent_on_the_guest": 9}, "lowest_empty_orbital": {"eV": 5.52, "percent_on_the_guest": 7}}}}, "DD-RSH-CAM": {"moments_and_shares": "Hirshfeld's and Voronoi's, in our DFT code", "nearest_atoms_of_the_replaced_atom_Å": {"N": [1.85, 1.88, 1.93, 1.93]}, "by_charge": {"+3": {"nearest_atoms_Å": {"N": [2.43, 2.54, 2.57, 2.58, 2.78], "Al": [3.01]}, "guest_off_its_site_Å": 0.82, "largest_move_of_a_host_atom_Å": 1.9, "moment_on_the_guest_μB": 0.03, "highest_filled_orbital": {"eV": 0.39, "percent_on_the_guest": 5}, "lowest_empty_orbital": {"eV": 3.32, "percent_on_the_guest": 0}}, "+2": {"nearest_atoms_Å": {"N": [2.41, 2.53, 2.55, 2.59, 2.77]}, "guest_off_its_site_Å": 0.8, "largest_move_of_a_host_atom_Å": 1.88, "moment_on_the_guest_μB": 0.03, "highest_filled_orbital": {"eV": 0.68, "percent_on_the_guest": 0}, "lowest_empty_orbital": {"eV": 4.46, "percent_on_the_guest": 5}}, "0": {"nearest_atoms_Å": {"N": [2.33, 2.44, 2.47, 2.47]}, "guest_off_its_site_Å": 0.24, "largest_move_of_a_host_atom_Å": 0.69, "moment_on_the_guest_μB": 0.11, "highest_filled_orbital": {"eV": 0.32}, "lowest_empty_orbital": {"eV": 3.29, "percent_on_the_guest": 12}}, "-1": {"nearest_atoms_Å": {"N": [2.37, 2.46, 2.47, 2.48]}, "guest_off_its_site_Å": 0.14, "largest_move_of_a_host_atom_Å": 0.66, "the_cell's_moment_μB": 0, "highest_filled_orbital": {"eV": 0.83, "percent_on_the_guest": 9}, "lowest_empty_orbital": {"eV": 6.44, "percent_on_the_guest": 7}}}}}, "structure": {"host": {"relaxed_in": "r²SCAN", "relaxed_by": "our DFT code", "cell": {"a": 9.766, "b": 6.092, "c": 7.183, "beta": 132.7}, "sites": [["Al", "2a", 0, 0, 0], ["Al", "2a", 0.0951, 0, 0.6771], ["Al", "2a", 0.5158, 0, 0.004], ["Al", "4b", 0.2637, 0.2519, 0.5113], ["Al", "4b", 0.3422, 0.2447, 0.1726], ["B", "2a", 0.5887, 0, 0.6741], ["N", "2a", 0.3234, 0, 0.0039], ["N", "2a", 0.4203, 0, 0.671], ["N", "2a", 0.7938, 0, 0.9766], ["N", "2a", 0.9055, 0, 0.6749], ["N", "4b", 0.0727, 0.2707, 0.5221], ["N", "4b", 0.1504, 0.2458, 0.1743]], "starting_structure": "an ordered model of a disordered alloy, made by putting other elements into a structure from the Materials Project or the Crystallography Open Database and relaxing it with the learned potential PET-OMat"}, "defect_in_r²SCAN": {"supercell_vectors_Å": [[9.766, 0.0, 0.005], [4.883, -9.137, 0.003], [-0.018, 0.0, -10.558]], "the_16_nearest_atoms_from_the_guest_by_charge_Å": {"+3": [["N", 0.34, -1.72, -1.66], ["N", -1.26, -1.27, 1.79], ["N", 0.12, 1.71, -1.93], ["N", -2.48, -0.08, -0.71], ["N", 2.65, 0.0, -0.82], ["Al", -0.61, 1.95, 2.16], ["Al", 2.01, 1.51, -1.74], ["B", -0.19, -2.14, 2.18], ["Al", 3.02, 0.02, 1.0], ["Al", 2.18, -1.61, -1.68], ["Al", -0.41, 3.11, -0.78], ["Al", -0.37, -3.13, -0.76], ["Al", -3.1, 0.0, 0.98], ["N", -2.31, 1.44, 1.88], ["N", 0.17, 3.14, 1.06], ["N", 0.28, -3.11, 1.15]], "+2": [["N", 0.35, -1.71, -1.65], ["N", -1.24, -1.19, 1.85], ["N", 0.13, 1.72, -1.89], ["N", -2.49, -0.06, -0.69], ["N", 2.66, 0.02, -0.78], ["Al", -0.59, 1.92, 2.16], ["B", -0.17, -2.1, 2.2], ["Al", 2.01, 1.53, -1.73], ["Al", 2.19, -1.59, -1.67], ["Al", 3.01, 0.05, 1.03], ["Al", -0.37, -3.11, -0.77], ["Al", -0.41, 3.12, -0.76], ["Al", -3.1, 0.03, 1.0], ["N", 0.27, -3.07, 1.17], ["N", -2.31, 1.47, 1.9], ["N", 0.17, 3.15, 1.08]], "0": [["N", 0.98, -1.77, -1.13], ["N", 0.7, 0.22, 2.34], ["N", -2.43, 0.27, 0.11], ["N", 0.6, 2.15, -1.1], ["Al", 0.08, -2.97, -0.02], ["N", 2.97, 0.3, 0.08], ["Al", -2.6, -1.28, -0.87], ["Al", 0.07, -1.44, -2.71], ["B", -0.06, -0.83, 3.04], ["Al", 2.46, 1.85, -0.88], ["Al", -2.53, 0.35, 1.93], ["Al", -2.48, 1.86, -0.8], ["Al", 2.57, 0.26, 1.93], ["N", -1.78, -2.69, 0.05], ["Al", 2.83, -1.32, -0.88], ["B", -0.09, 2.29, -2.38]], "-1": [["N", 1.0, -1.84, -1.15], ["N", 0.76, 0.08, 2.34], ["N", 0.66, 2.07, -1.17], ["N", -2.48, 0.13, 0.06], ["N", 3.03, 0.17, 0.04], ["Al", 0.15, -3.05, -0.11], ["Al", -2.56, -1.41, -0.92], ["Al", 0.13, -1.57, -2.69], ["Al", -2.48, 1.73, -0.85], ["Al", -2.52, 0.21, 1.88], ["B", -0.02, -0.97, 3.01], ["Al", 2.51, 1.72, -0.93], ["Al", 2.61, 0.13, 1.88], ["Al", 2.76, -1.44, -0.92], ["B", -0.06, 2.18, -2.44], ["Al", 0.09, 1.75, 2.8]]}}}, "notes": {"on all the methods": ["Charges from +3 to −1 were calculated, in a supercell of 96 atoms whose images lie 9.8 Å apart. There, at one mean-value k-point, away from Γ, VASP relaxed 158 defect structures with PBEsol, and then, with r²SCAN, the best at each charge that the defect held. A relaxation stops, often at its first step in the second functional, once it is predicted to gain under 4 meV more in the first or 8 meV in the second (16 after its first step), and that gain is counted. One that runs out of steps may have up to 50 meV left. The size correction (after Kumagai and Oba) uses a static permittivity of 8.9 to 9.6 by axis. Of the structures in PBEsol, 40 began from random distortions on the reported site, at charges of +3, +2, +1 and −1. Where PBEsol left other forms near the best there, the lowest few were relaxed in r²SCAN too. Last, four in PBEsol began from the best structure of a nearby charge. That stage, with its finds carried to nearby charges, lowered the first supercell's own state by 0.55 eV at 0 and 0.54 eV at −1. Each of three sites of Al had its own search through the charges. The numbers here are for the site Al5, on which the defect costs least in r²SCAN, to within 0.05 eV, at a charge of 0. Of the five sites that Al has, only three were calculated.", "The levels on the other sites are only for information, and are from r²SCAN's energies in the first supercell, counted from HSE06's valence-band top. On Al4 it costs 0.88 eV more in mid-gap, and has (+2/+1) at 0.69 eV; (+1/0) unsettled at 1.17 eV; (0/−1) at 2.09 eV. On Al3 it costs 1.68 eV more in mid-gap, and has (+3/0) unsettled at 0.86 eV; (0/−1) at 2.12 eV. So a lower state on another site may have been missed.", "Only the nearest neighbours are listed, so longer bonds may be left out.", "An element's sites are numbered in the order in which the structure lists them.", "Every value leaves out spin–orbit coupling, which in r²SCAN hardly changes the host's gap.", "The host was relaxed with its symmetry kept. On a coarser k-mesh that both codes took, VASP's gap with the supercell's PAW files differs from our DFT code's in HSE06 by −0.005 eV (−0.1%), and in DD-RSH-CAM by −0.019 eV (−0.3%).", "DD-RSH-CAM's share of exact exchange comes from the electronic permittivity in r²SCAN, and wasn't made self-consistent. Fitted to the screening in the random-phase approximation on r²SCAN's bands, its inverse range is 1.45 Å⁻¹.", "The search can still miss a lower structure. In 91 settled defects of a random sample, twelve further random starting structures at each charge that they held lowered the least energy at some Fermi level by over 0.1 eV in 11, in r²SCAN's first supercell. The median of those falls was 0.4 eV (17% of the gap), and the largest 1.9 eV. Counting unstable charges too, 27 of 424 states fell by over 0.1 eV. This record's values include no such further random structures.", "To scale any error here, 0.1 eV is 2% of this crystal's gap in HSE06. The tests and other runs of ours that the methods' notes cite mostly used earlier builds of the programs."], "on r²SCAN": ["Aligned by the mean electrostatic potential, HSE06's valence-band top lies 0.65 eV below r²SCAN's, and its conduction-band bottom 0.08 eV above r²SCAN's, whose gap is 4.35 eV with the supercell's settings. Unless it is said below, a deep level stays put while those edges move, so its depth changes by that edge's shift.", "With r²SCAN, VASP also relaxed the states that are stable or nearly so in a larger supercell, of 240 atoms whose images lie 14.4 Å apart, and corrected them likewise. That changed their energies by −0.33 eV at +3, −0.23 eV at +2, +0.01 eV at +1, −0.22 eV at 0, −0.21 eV at 0 with the hole trapped and −0.30 eV at −1. The results include those changes, while the structures and the relaxation that follows a capture are the first cell's. Any other charge takes the change of the nearest one that was repeated without a trapped carrier. Counting from the valence-band top, the first cell alone gave (+3/+2) at 0.68 eV; (+2/0) unsettled at 1.26 eV; (0/−1) at 1.90 eV. A still larger cell might move the formation energy by up to as much again, either way.", "The level (+2/0) isn't settled, since if the localised hole comes out too deep, it comes out too near the valence band. The crossing (+2/−1) doesn't depend on that, and lies 1.45 eV above the valence-band top. At the level (0/−1) the hole is localised on a single N (one with 3 Al and 1 Ba neighbours). Its energy is taken from the orbital that it empties, in the distorted cell with that orbital filled, since r²SCAN would spread it out, and moves with the valence-band top from r²SCAN to HSE06.", "At a charge of −1, it has 4 N at 2.39 to 2.49 Å, where Al had 4 N at 1.85 to 1.93 Å. At a charge of +2, with one unpaired electron and 64% of the atoms' spin on one N, it has 5 N at 2.40 to 2.77 Å, where Al had 4 N at 1.85 to 1.93 Å, and lies 0.8 Å off the site, and one N atom has moved 1.9 Å off its site, and two N have formed a bond of 1.39 Å. At a charge of +3, with two unpaired electrons and 68% of the atoms' spin on two N, it has 5 N at 2.42 to 2.78 Å, where Al had 4 N at 1.85 to 1.93 Å, and lies 0.8 Å off the site, and one N atom has moved 1.9 Å off its site, and two N have formed a bond of 1.38 Å. At a charge of 0 the defect has the localised hole. 59% of its orbital is on one N, with 13% on one Ba and 7% on another N nearby. The first N's 3 bonds to Al, of 1.81 Å, lengthen by between 0.05 and 0.10 Å, and its bond to Ba, of 2.39 Å, shortens by 0.06 Å.", "These energies put the crystal 135 meV per atom above its competing phases of other formulas, so it is taken as level with them, which narrows the chemical potentials' range or fixes them.", "At a charge of 0 the defect can capture an electron from the conduction-band bottom, which frees 3.28 eV. The atoms then move, by 1.9 amu^½ Å in mass-weighted distance, and give 0.72 eV to phonons, so the emission peaks at 2.56 eV. Of that relaxation, 0.23 eV is the correction for the cell's size, mostly for the ions' polarisation beyond it. The motion and its forces are only those within the cell. By the forces that set off that motion, the phonons' mean energy is 77 meV, and so the Huang–Rhys factor is 9.3. That makes the band 0.55 eV wide at half its height in the cold, and 0.58 eV at 300 K. The two states' parabolas cross 2.3 eV up, which is the classical barrier to capture without light. Any error in HSE06's gap passes into these energies. Stiff modes rule the phonons' mean energy, so the Huang–Rhys factor is a lower bound. The electron is taken from its band's edge, though by this method it first traps itself in this crystal, by perhaps 0.32 eV, which would lower the zero-phonon line by as much. In our tests of an earlier version of this method in GaN, emission peaks were 0.15 to 0.9 eV too low, or 4 to 26% of its gap.", "These numbers aren't settled, and are only for information. Counted from the valence-band top, the runs put the level (+2/0) at 1.27 eV.", "N₂ is taken as no richer than at 1000 K and 1 bar, and all else is at 0 K. No growth is in equilibrium with so unstable a crystal. ", "The supercell's shape and volume were held, and the strain around this Ba reaches its images, so the formation energies may be too high or too low.", "The size correction reaches 1.7 eV in the first supercell, so the energy at a charge of +3 is less sure. HSE06 often makes so wide a gap too narrow, by a few tenths of an eV or, in the widest, by over 2 eV, so levels may lie further from one edge or both than is given, and one just inside the true gap may be missed. The edges' error also passes into the formation energies of charged states, and of those with a shallow or localised carrier.", "The chemical potentials rest on energies at 0 K in r²SCAN, by our DFT code, of the elements, the host and any competing phases, each relaxed within its symmetry and searched for lower magnetic states in small cells. Those phases were picked from lists of known and predicted crystals by earlier calculations and learned potentials' estimates, so one may have been missed. Unmeasured cells that seem to be only the host with a little of the guest weren't counted."], "on HSE06": ["Our DFT code then relaxed the perfect cell and eight of the defect's structures in HSE06, on the same lattice. The perfect cell's atoms moved by up to 0.01 Å, which gained 0.01 eV, and the defect's structures were given the same moves beforehand. The valence-band top and the gap of 5.04 eV are HSE06's by our DFT code for the crystal's own cell, whose atoms were relaxed likewise, but on a k-mesh and with its symmetry kept. That narrowed the gap by 0.04 eV.", "At each structure's end our DFT code searched for a lower electronic state, with the net spin free. The atoms were held in that search, so it can miss a state that is lower only once they have moved. For the states that count it found none more than 0.03 eV lower.", "With r²SCAN, VASP also relaxed the states that are stable or nearly so in a larger supercell, of 240 atoms whose images lie 14.4 Å apart, and corrected them likewise. That changed their energies by −0.33 eV at +3, −0.23 eV at +2, +0.01 eV at +1, −0.21 eV at 0 and −0.30 eV at −1. HSE06 wasn't run in that cell, and its energies at those charges are given the same changes. Any other charge takes the change of the nearest one that was repeated without a trapped carrier. Where its own hole is spread and not trapped, that state takes the change of the one without it.", "As the Fermi level rises through the gap, the defect's charge goes from +3 to +2, then 0, then −1. (+3/+2) lies 0.60 eV above the valence-band top and 4.44 eV below the conduction-band bottom. (+2/0) lies 1.35 eV above the valence-band top and 3.69 eV below the conduction-band bottom. It takes more than one electron at once (negative U), and there the charge +1 lies 0.94 eV higher. (0/−1) lies 1.47 eV above the valence-band top and 3.57 eV below the conduction-band bottom.", "Counting from the valence-band top, the study from r²SCAN's energies, in HSE06's gap of 5.08 eV on r²SCAN's structure, has (+3/+2) at 0.78 eV; (+2/0) unsettled at 1.27 eV; (0/−1) at 1.81 eV. That study's energy at a charge of 0 isn't plain r²SCAN's, whose self-interaction tends to spread a carrier. The trapped hole's energy is taken from its orbital, as calculated in the same structure without that carrier.", "At a charge of −1, it has 4 N at 2.37 to 2.48 Å, where Al had 4 N at 1.85 to 1.93 Å. At a charge of 0, with one unpaired electron and 60% of the atoms' spin on one N, it has 4 N at 2.33 to 2.48 Å, where Al had 4 N at 1.85 to 1.93 Å, and lies 0.3 Å off the site. At a charge of +2, with one unpaired electron and 56% of the atoms' spin on one N, it has 5 N at 2.41 to 2.77 Å, where Al had 4 N at 1.85 to 1.93 Å, and lies 0.8 Å off the site, and one N atom has moved 1.9 Å off its site, and two N have formed a bond of 1.37 Å. At a charge of +3, with two unpaired electrons and 63% of the atoms' spin on two N, it has 5 N at 2.41 to 2.78 Å, where Al had 4 N at 1.85 to 1.93 Å, and lies 0.8 Å off the site, and one N atom has moved 1.9 Å off its site, and two N have formed a bond of 1.36 Å.", "The defect's own relaxation in HSE06 gained 0.02 eV at +3, 0.04 eV at +2, 0.02 eV at +1, 0.01 eV at 0 and 0.03 eV at −1. With self-interaction taken out, the study in r²SCAN traps a hole 1.81 eV from the valence-band top, at a charge of 0. Methods can differ by half an eV or more on such a carrier, even on one structure.", "At a charge of 0 the defect can capture an electron from the conduction-band bottom, which frees 3.57 eV. The atoms then move, by 1.9 amu^½ Å in mass-weighted distance, and give 0.77 eV to phonons, so the emission peaks at 2.80 eV. Of that relaxation, 0.22 eV is the correction for the cell's size, mostly for the ions' polarisation beyond it. The motion and its forces are only those within the cell. By the forces that set off that motion, the phonons' mean energy is 77 meV, and so the Huang–Rhys factor is 10. That makes the band 0.57 eV wide at half its height in the cold, and 0.60 eV at 300 K. The two states' parabolas cross 2.5 eV up, which is the classical barrier to capture without light. Any error in HSE06's gap passes into these energies. Stiff modes rule the phonons' mean energy, so the Huang–Rhys factor is a lower bound. This hybrid's light, as it's calculated here, wasn't checked against measurement.", "HSE06 often makes so wide a gap too narrow, by a few tenths of an eV or, in the widest, by over 2 eV, so levels may lie further from one edge or both than is given, and one just inside the true gap may be missed.", "The search can miss holes that are trapped on separate anions, and the hybrid was given a further start for them only where its notes say so, on one choice of atoms. So a state with several holes may lie lower than any here, by some tenths of an eV or more, which would move or add levels on the valence band's side."], "on DD-RSH-CAM": ["Our DFT code then relaxed the perfect cell and eight of the defect's structures in DD-RSH-CAM, on the same lattice. The perfect cell's atoms hardly moved. The valence-band top and the gap of 5.89 eV are DD-RSH-CAM's by our DFT code for the crystal's own cell, whose atoms were relaxed likewise, but on a k-mesh and with its symmetry kept. That hardly changed the gap. DD-RSH-CAM's share of exact exchange falls from 100% at short range to 23% at long range, which is the inverse of the crystal's electronic permittivity, and is half way between at 0.3 Å.", "At each structure's end our DFT code searched for a lower electronic state, with the net spin free. The atoms were held in that search, so it can miss a state that is lower only once they have moved. For the states that count it found none more than 0.03 eV lower.", "With r²SCAN, VASP also relaxed the states that are stable or nearly so in a larger supercell, of 240 atoms whose images lie 14.4 Å apart, and corrected them likewise. That changed their energies by −0.33 eV at +3, −0.23 eV at +2, +0.01 eV at +1, −0.21 eV at 0 and −0.30 eV at −1. DD-RSH-CAM wasn't run in that cell, and its energies at those charges are given the same changes. Any other charge takes the change of the nearest one that was repeated without a trapped carrier. Where its own hole is spread and not trapped, that state takes the change of the one without it.", "It takes more than one electron at once (negative U), and there the charge +1 lies 1.13 eV higher. (0/−1) lies 2.10 eV above the valence-band top and 3.79 eV below the conduction-band bottom.", "Counting from the valence-band top, the study from r²SCAN's energies, in HSE06's gap of 5.1 eV, has (+3/+2) at 0.78 eV; (+2/0) unsettled at 1.27 eV; (0/−1) at 1.81 eV. That puts (+3/+2) 4.31 eV and (0/−1) 3.28 eV below HSE06's conduction-band bottom. That study's energy at a charge of 0 isn't plain r²SCAN's, whose self-interaction tends to spread a carrier. The trapped hole's energy is taken from its orbital, as calculated in the same structure without that carrier.", "At a charge of −1, it has 4 N at 2.37 to 2.48 Å, where Al had 4 N at 1.85 to 1.93 Å. At a charge of 0, with one unpaired electron and 64% of the atoms' spin on one N, it has 4 N at 2.33 to 2.47 Å, where Al had 4 N at 1.85 to 1.93 Å. At a charge of +2, with one unpaired electron and 59% of the atoms' spin on one N, it has 5 N at 2.41 to 2.77 Å, where Al had 4 N at 1.85 to 1.93 Å, and lies 0.8 Å off the site, and one N atom has moved 1.9 Å off its site, and two N have formed a bond of 1.36 Å. At a charge of +3, with two unpaired electrons and 66% of the atoms' spin on two N, it has 5 N at 2.43 to 2.78 Å, where Al had 4 N at 1.85 to 1.93 Å, and lies 0.8 Å off the site, and one N atom has moved 1.9 Å off its site, and two N have formed a bond of 1.36 Å.", "The defect's own relaxation in DD-RSH-CAM gained 0.05 eV at +3, 0.08 eV at +2, 0.03 eV at +1, 0.04 eV at 0 and 0.05 eV at −1. With self-interaction taken out, the study in r²SCAN traps a hole 1.81 eV from the valence-band top, at a charge of 0. Methods can differ by half an eV or more on such a carrier, even on one structure.", "At a charge of 0 the defect can capture an electron from the conduction-band bottom, which frees 3.79 eV. The atoms then move, by 1.9 amu^½ Å in mass-weighted distance, and give 0.78 eV to phonons, so the emission peaks at 3.02 eV. Of that relaxation, 0.22 eV is the correction for the cell's size, mostly for the ions' polarisation beyond it. The motion and its forces are only those within the cell. By the forces that set off that motion, the phonons' mean energy is 77 meV, and so the Huang–Rhys factor is 10. That makes the band 0.58 eV wide at half its height in the cold, and 0.61 eV at 300 K. The two states' parabolas cross 2.9 eV up, which is the classical barrier to capture without light. Any error in DD-RSH-CAM's gap passes into these energies. Stiff modes rule the phonons' mean energy, so the Huang–Rhys factor is a lower bound. This hybrid's light, as it's calculated here, wasn't checked against measurement.", "The search can miss holes that are trapped on separate anions, and the hybrid was given a further start for them only where its notes say so, on one choice of atoms. So a state with several holes may lie lower than any here, by some tenths of an eV or more, which would move or add levels on the valence band's side."]}, "run_times": ["HSE06 single point, with a search for lower states, in our DFT code, 2 runs (96 atoms): 96 to 156 s each on 8 vCPUs (AMD EPYC).", "HSE06 relaxation, with a search for lower states, in our DFT code, 9 runs (96 atoms): 151 to 2,225 s each on 8 vCPUs (AMD EPYC, Intel Xeon).", "HSE06 band edges of the host in our DFT code (16 atoms): 18 s on 16 vCPUs (AMD EPYC).", "HSE06 relaxation of the host's own cell in our DFT code (16 atoms): 50 s on 8 vCPUs (AMD EPYC).", "HSE06 band edges of the host in our DFT code (16 atoms): 128 s on 8 vCPUs (Intel Xeon).", "DD-RSH-CAM single point, with a search for lower states, in our DFT code, 2 runs (96 atoms): 235 to 243 s each on 8 vCPUs (AMD EPYC, Intel Xeon).", "DD-RSH-CAM relaxation, with a search for lower states, in our DFT code, 9 runs (96 atoms): 151 to 2,818 s each on 8 vCPUs (AMD EPYC, Intel Xeon).", "DD-RSH-CAM band edges of the host in our DFT code (16 atoms): 27 s on 16 vCPUs (AMD EPYC).", "DD-RSH-CAM relaxation of the host's own cell in our DFT code (16 atoms): 93 s on 8 vCPUs (AMD EPYC).", "DD-RSH-CAM band edges of the host in our DFT code (16 atoms): 83 s on 8 vCPUs (AMD EPYC).", "HSE06 single point of a reference in our DFT code, 2 runs (1 atoms): 12 to 30 s each on 8 vCPUs (AMD EPYC).", "r²SCAN single point, with a search for lower states, in our DFT code, 5 runs (96 atoms): 30 to 94 s each on 8 vCPUs (AMD EPYC, Intel Xeon).", "r²SCAN single point of a reference in our DFT code, 2 runs (1 atoms): 3 to 4 s each on 8 vCPUs (AMD EPYC)."]}